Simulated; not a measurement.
{"formula": "Ce2CoTiS5", "space_group": "Cmc2_1", "property": "Bader charges", "method": {"name": "r²SCAN, with Bader's analysis of the density", "program": "our DFT code", "known_error": "In our tests on over 100 crystals, our DFT code's and VASP's mean charges of an element differed by 0.01 e in the median, and by about 0.3 e at most, in perchlorates, where our DFT code's match a calculation with all the electrons."}, "notes": ["Sites are numbered by element in the order of the structure's list, and are given only where an element's atoms differ by 0.05 e or more.", "A Bader charge is not an oxidation state: in a salt it's usually smaller, and in an alloy it also counts how the atoms share the space.", "Our own script averages the atoms' charges, and gives any maximum of the density on a bond between two like atoms of a non-metal or metalloid to those atoms.", "The remaining notes are on the crystal's structure and ground state.", "r²SCAN leaves the 4f electron of trivalent Ce at the Fermi level, which can make an insulator a metal. A partly filled 4f shell has several states in r²SCAN, and a calculation can end in one that is up to 0.1 eV per atom above the lowest.", "r²SCAN's large moments can open a gap in a chalcogenide or pnictide of Fe, Co or Ni that is really a metal, as FeSe is, though a real gap may also be over twice as wide.", "r²SCAN can choose the wrong magnetic order, or give one to a crystal that really has none.", "r²SCAN puts the magnetic metals Cr, Fe and Co too low in energy beside many of their compounds, so this crystal's energy above the hull may be too high."], "caution": "The crystal's structure or ground state is in some doubt; see the notes after the results.", "structure": {"cell": {"a": 3.885, "b": 16.37, "c": 11.344}, "sites": [["Ce", "4a", 0, 0.1269, 0], ["Ce", "4a", 0, 0.1186, 0.3835], ["Co", "4a", 0, 0.4317, 0.1378], ["Ti", "4a", 0, 0.1895, 0.6966], ["S", "4a", 0, 0.0466, 0.7311], ["S", "4a", 0, 0.3057, 0.0512], ["S", "4a", 0, 0.2947, 0.347], ["S", "4a", 0, 0.3477, 0.6939], ["S", "4a", 0, 0.5002, 0.9627]], "relaxed_in": "r²SCAN", "starting_structure": "a calculated one from the Alexandria database"}, "values": {"mean_charges_e": {"Ce": 1.86, "Co": 0.64, "Ti": 1.64, "S": -1.2}, "charges_of_unlike_sites_e": {"S1": -1.06, "S2": -1.25, "S3": -1.24, "S4": -1.27, "S5": -1.18}, "mean_basin_volumes_Å3": {"Ce": 19.4, "Co": 11.9, "Ti": 10.2, "S": 23.9}}, "ground_state": {"method": "r²SCAN", "program": "our DFT code", "energy_above_hull_meV_per_atom": 26, "magnetic_order": "ferrimagnetic"}, "notes_on_the_results": {"notes": ["The remaining notes are on the crystal's structure and ground state.", "The crystal's relaxation moved far from the starting structure.", "In its magnetic order, a distortion shifts atoms by up to 0.07 Å, which is averaged out in the structure that is given."]}, "run_times": {"this_property": ["Our DFT code, r²SCAN single point with Bader charges, with its SCF unconverged (36 atoms, 72 k-points, spin-polarised): 25 min on 16 vCPUs (Intel Xeon).", "Our DFT code, r²SCAN single point with Bader charges (36 atoms, 72 k-points, spin-polarised): 60 min on 32 vCPUs (Intel Xeon).", "Together these used 39 vCPU-hours."]}}